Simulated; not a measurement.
{"formula": "CaLa4Y2", "space_group": "R-3m", "property": "Bader charges", "method": {"name": "r²SCAN, with Bader's analysis of the density", "program": "our DFT code", "known_error": "In our tests on over 100 crystals, our DFT code's and VASP's mean charges of an element differed by 0.01 e in the median, and by about 0.3 e at most, in perchlorates, where our DFT code's match a calculation with all the electrons."}, "notes": ["Sites are numbered by element in the order of the structure's list, and are given only where an element's atoms differ by 0.05 e or more.", "A Bader charge is not an oxidation state: in a salt it's usually smaller, and in an alloy it also counts how the atoms share the space.", "Our own script averages the atoms' charges, and gives any maximum of the density on a bond between two like atoms of a non-metal or metalloid to those atoms.", "Electrons between the atoms, as in an electride, count as an atom's unless the density has a maximum there.", "The remaining notes are on the crystal's structure and ground state.", "r²SCAN can give a metal moments that are too large, or that the real one lacks, and can choose the wrong order."], "caution": "Some of these results are doubtful; see the notes after them.", "structure": {"cell": {"a": 3.764, "c": 64.397}, "sites": [["Ca", "3a", 0, 0, 0], ["La", "6c", 0, 0, 0.1427], ["La", "6c", 0, 0, 0.2824], ["Y", "6c", 0, 0, 0.4298]], "relaxed_in": "r²SCAN", "starting_structure": "a calculated one from the Alexandria database"}, "values": {"mean_charges_e": {"Ca": null, "La": -0.19, "Y": 0.16}, "charges_of_unlike_sites_e": {"La1": -0.03, "La2": -0.35}, "mean_basin_volumes_Å3": {"Ca": 27.4, "La": 41.6, "Y": 33.3}, "electrons_outside_the_atoms_per_formula_unit": null}, "ground_state": {"method": "r²SCAN", "program": "our DFT code", "energy_above_hull_meV_per_atom": 14, "magnetic_order": "antiferromagnetic"}, "notes_on_the_results": {"notes": ["The density has maxima away from the nuclei, whose 0.21 electrons per formula unit belong to no atom.", "Some are so faint that a small change of the density could remove them. Ca has +0.65 e with them and about +0.49 without, so its charge is not settled."]}, "run_times": {"this_property": ["Our DFT code, r²SCAN single point with Bader charges (14 atoms, 169 k-points, spin-polarised): 9.0 min on 16 vCPUs (AMD EPYC)."]}}